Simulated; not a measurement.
{"formula": "BaAcGa3O7", "space_group": "Cmm2", "property": "electric field gradients and quadrupole couplings", "method": {"name": "r²SCAN", "program": "dft", "known_error": "In our tests on 74 crystals, 83 quadrupole couplings of various elements lay typically 10% from the measured ones, and within 25% four times in five, though small ones can be far off."}, "notes": ["The gradients are for atoms at rest. Vzz is the tensor's principal value of largest size. A coupling is the size of eQVzz/h, for the isotope's tabulated quadrupole moment Q (Stone, IAEA, INDC(NDS)-0833, 2021). A site's number counts its element's sites in the structure's order.", "We haven't compared a gradient at Ac with measurement, so the known error doesn't cover it.", "The values leave out spin–orbit coupling.", "The remaining notes are on the crystal's structure and ground state.", "The gap in r²SCAN is typically 20 to 30% too narrow, by our tests."], "caution": "Some of these results are doubtful; see the notes after them.", "structure": {"cell": {"a": 11.652, "b": 11.628, "c": 5.487}, "sites": [["Ba", "4e", 0, 0.1622, 0], ["Ga", "4c", 0.25, 0.25, 0.4957], ["Ga", "4d", 0.1445, 0, 0.524], ["Ga", "4e", 0, 0.3591, 0.462], ["Ac", "4d", 0.3362, 0, 0.9847], ["O", "2a", 0, 0, 0.6516], ["O", "2b", 0, 0.5, 0.3023], ["O", "4d", 0.1514, 0, 0.197], ["O", "4e", 0, 0.371, 0.7908], ["O", "8f", 0.1277, 0.2967, 0.3058], ["O", "8f", 0.2131, 0.124, 0.6886]], "relaxed_in": "r²SCAN", "starting_structure": "a guess, made by putting other elements into another crystal's structure, and relaxing or resizing it with learned potentials"}, "values": {"sites": {"Ba": {"Vzz_1e21_V_per_m2": -11.5, "asymmetry": 0.16, "isotope": "137Ba", "quadrupole_coupling_size_MHz": 65.6, "highest_NQR_line_MHz": 33.0}, "Ga1": {"Vzz_1e21_V_per_m2": -2.84, "asymmetry": 0.64, "Vzz_axis": "at 44° to its shortest bond (to O)", "isotope": "69Ga", "quadrupole_coupling_size_MHz": 11.7, "highest_NQR_line_MHz": 6.26}, "Ga2": {"Vzz_1e21_V_per_m2": -5.96, "asymmetry": 0.45, "Vzz_axis": "towards a neighbouring O", "isotope": "69Ga", "quadrupole_coupling_size_MHz": 24.7, "highest_NQR_line_MHz": 12.7}, "Ga3": {"Vzz_1e21_V_per_m2": -5.7, "asymmetry": 0.68, "Vzz_axis": "towards a neighbouring O", "isotope": "69Ga", "quadrupole_coupling_size_MHz": 23.6, "highest_NQR_line_MHz": 12.7}, "Ac": {"Vzz_1e21_V_per_m2": -42.5, "asymmetry": 0.34}, "O1": {"Vzz_1e21_V_per_m2": 6.94, "asymmetry": 0.48, "isotope": "17O", "quadrupole_coupling_size_MHz": 4.3, "highest_NQR_line_MHz": 1.24}, "O2": {"Vzz_1e21_V_per_m2": -4.71, "asymmetry": 0.89, "isotope": "17O", "quadrupole_coupling_size_MHz": 2.91, "highest_NQR_line_MHz": 0.784}, "O3": {"Vzz_1e21_V_per_m2": 6.96, "asymmetry": 0.1, "isotope": "17O", "quadrupole_coupling_size_MHz": 4.31, "highest_NQR_line_MHz": 1.29}, "O4": {"Vzz_1e21_V_per_m2": 7.46, "asymmetry": 0.2, "isotope": "17O", "quadrupole_coupling_size_MHz": 4.62, "highest_NQR_line_MHz": 1.37}, "O5": {"Vzz_1e21_V_per_m2": -6.12, "asymmetry": 1.0, "isotope": "17O", "quadrupole_coupling_size_MHz": 3.79, "highest_NQR_line_MHz": 1.0}, "O6": {"Vzz_1e21_V_per_m2": 5.83, "asymmetry": 0.94, "isotope": "17O", "quadrupole_coupling_size_MHz": 3.61, "highest_NQR_line_MHz": 0.964}}}, "ground_state": {"method": "r²SCAN", "program": "dft", "energy_above_hull_meV_per_atom": 0, "magnetic_order": "none"}, "notes_on_the_results": {"notes": ["By Löwdin's projections, Ga1's p orbital along the axis of Vzz holds 0.43 electrons, and the two across it 0.42 each on average; Ga2's p orbital along the axis of Vzz holds 0.46 electrons, and the two across it 0.43 each on average; Ga3's p orbital along the axis of Vzz holds 0.46 electrons, and the two across it 0.42 each on average. These counts move charge from anions to cations, so they compare only between sites with like neighbours, and to about 0.03 electron. In our tests an imbalance of under 0.2 electron followed the gradient poorly.", "Where the asymmetry is near 1, Vzz's sign and axis say little."]}, "run_times": {"this_property": ["r²SCAN single point with electric field gradients (24 atoms, 128 k-points): 39 s on 16 vCPUs (Intel Xeon).", "r²SCAN single point (24 atoms, 128 k-points): 55 s on 16 vCPUs (Intel Xeon).", "Together these used 25 vCPU-minutes."]}}